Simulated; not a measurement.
{"formula": "Li4AgI5", "space_group": "P3m1", "property": "electric field gradients and quadrupole couplings", "method": {"name": "r²SCAN+rVV10", "program": "dft", "known_error": "In our tests on 74 crystals, 83 quadrupole couplings of various elements lay typically 10% from the measured ones, and within 25% four times in five, though small ones can be far off."}, "notes": ["The gradients are for atoms at rest. Vzz is the tensor's principal value of largest size. A coupling is the size of eQVzz/h, for the isotope's tabulated quadrupole moment Q (Stone, IAEA, INDC(NDS)-0833, 2021). A site's number counts its element's sites in the structure's order.", "Spin–orbit coupling is left out, which can move the gradients at and beside I. In our tests it moved some heavy elements' by next to nothing, and Bi's in Bi₂Se₃ by over half.", "The remaining notes are on the crystal's structure and ground state.", "r²SCAN+rVV10 puts Cu's and Ag's filled d levels too high, so such a compound's gap is typically 1 to 2 eV too narrow, and can close.", "With spin–orbit coupling a gap in r²SCAN+rVV10 is usually too narrow, so it needn't be nearer the real one than the gap without."], "structure": {"cell": {"a": 4.527, "c": 36.769}, "sites": [["Li", "1a", 0, 0, 0], ["Li", "1a", 0, 0, 0.1974], ["Li", "1a", 0, 0, 0.3954], ["Li", "1a", 0, 0, 0.5934], ["Li", "1a", 0, 0, 0.7971], ["Li", "1b", "1/3", "2/3", 0.0984], ["Li", "1b", "1/3", "2/3", 0.2964], ["Li", "1b", "1/3", "2/3", 0.4944], ["Ag", "1b", "1/3", "2/3", 0.6931], ["Ag", "1b", "1/3", "2/3", 0.8961], ["I", "1a", 0, 0, 0.1224], ["I", "1a", 0, 0, 0.3205], ["I", "1a", 0, 0, 0.5185], ["I", "1a", 0, 0, 0.7221], ["I", "1a", 0, 0, 0.9251], ["I", "1b", "1/3", "2/3", 0.0235], ["I", "1b", "1/3", "2/3", 0.2214], ["I", "1b", "1/3", "2/3", 0.4195], ["I", "1b", "1/3", "2/3", 0.6167], ["I", "1b", "1/3", "2/3", 0.8196]], "relaxed_in": "r²SCAN+rVV10", "starting_structure": "a calculated one from the Alexandria database"}, "values": {"sites": {"Li1": {"Vzz_1e21_V_per_m2": 0.007, "asymmetry": 0.0, "isotope": "7Li", "quadrupole_coupling_size_MHz": 0.0071, "highest_NQR_line_MHz": 0.0036}, "Li2": {"Vzz_1e21_V_per_m2": 0.0}, "Li3": {"Vzz_1e21_V_per_m2": 0.0}, "Li4": {"Vzz_1e21_V_per_m2": 0.0}, "Li5": {"Vzz_1e21_V_per_m2": 0.011, "asymmetry": 0.0, "isotope": "7Li", "quadrupole_coupling_size_MHz": 0.01, "highest_NQR_line_MHz": 0.005}, "Li6": {"Vzz_1e21_V_per_m2": 0.0}, "Li7": {"Vzz_1e21_V_per_m2": 0.0}, "Li8": {"Vzz_1e21_V_per_m2": 0.0}, "Ag1": {"Vzz_1e21_V_per_m2": -0.63, "asymmetry": 0.0}, "Ag2": {"Vzz_1e21_V_per_m2": -0.7, "asymmetry": 0.0}, "I1": {"Vzz_1e21_V_per_m2": -0.32, "asymmetry": 0.0, "Vzz_axis": "along c (towards a neighbouring Li)", "isotope": "127I", "quadrupole_coupling_size_MHz": 5.39, "highest_NQR_line_MHz": 1.62}, "I2": {"Vzz_1e21_V_per_m2": -0.35, "asymmetry": 0.0, "Vzz_axis": "along c (towards a neighbouring Li)", "isotope": "127I", "quadrupole_coupling_size_MHz": 5.84, "highest_NQR_line_MHz": 1.75}, "I3": {"Vzz_1e21_V_per_m2": -0.36, "asymmetry": 0.0, "Vzz_axis": "along c (towards a neighbouring Li)", "isotope": "127I", "quadrupole_coupling_size_MHz": 6.04, "highest_NQR_line_MHz": 1.81}, "I4": {"Vzz_1e21_V_per_m2": -6.52, "asymmetry": 0.0, "Vzz_axis": "along c (towards a neighbouring Li)", "isotope": "127I", "quadrupole_coupling_size_MHz": 108, "highest_NQR_line_MHz": 32.5}, "I5": {"Vzz_1e21_V_per_m2": -6.45, "asymmetry": 0.0, "Vzz_axis": "along c (towards a neighbouring Li)", "isotope": "127I", "quadrupole_coupling_size_MHz": 107, "highest_NQR_line_MHz": 32.2}, "I6": {"Vzz_1e21_V_per_m2": -0.69, "asymmetry": 0.0, "Vzz_axis": "along c (towards a neighbouring Li)", "isotope": "127I", "quadrupole_coupling_size_MHz": 11.5, "highest_NQR_line_MHz": 3.46}, "I7": {"Vzz_1e21_V_per_m2": -0.35, "asymmetry": 0.0, "Vzz_axis": "along c (towards a neighbouring Li)", "isotope": "127I", "quadrupole_coupling_size_MHz": 5.86, "highest_NQR_line_MHz": 1.76}, "I8": {"Vzz_1e21_V_per_m2": -0.35, "asymmetry": 0.0, "Vzz_axis": "along c (towards a neighbouring Li)", "isotope": "127I", "quadrupole_coupling_size_MHz": 5.84, "highest_NQR_line_MHz": 1.75}, "I9": {"Vzz_1e21_V_per_m2": 11.2, "asymmetry": 0.0, "Vzz_axis": "along c (towards a neighbouring Ag)", "isotope": "127I", "quadrupole_coupling_size_MHz": 186, "highest_NQR_line_MHz": 55.8}, "I10": {"Vzz_1e21_V_per_m2": 10.9, "asymmetry": 0.0, "Vzz_axis": "along c (towards a neighbouring Ag)", "isotope": "127I", "quadrupole_coupling_size_MHz": 182, "highest_NQR_line_MHz": 54.5}}}, "ground_state": {"method": "r²SCAN+rVV10", "program": "dft", "energy_above_hull_meV_per_atom": 7, "magnetic_order": "none"}, "notes_on_the_results": {"notes": ["By Löwdin's projections, I10's p orbital along the axis of Vzz holds 1.84 electrons, and the two across it 1.90 each on average; I4's p orbital along the axis of Vzz holds 1.87 electrons, and the two across it 1.83 each on average; I9's p orbital along the axis of Vzz holds 1.84 electrons, and the two across it 1.90 each on average. These counts move charge from anions to cations, so they compare only between sites with like neighbours, and to about 0.03 electron. In our tests an imbalance of under 0.2 electron followed the gradient poorly.", "At Li2, Li3, Li4, Li6, Li7 and Li8, Vzz is under 0.005 in size, and is counted as zero."]}, "run_times": {"this_property": ["r²SCAN+rVV10 single point with electric field gradients (20 atoms, 64 k-points): 24 s on 16 vCPUs (Intel Xeon).", "r²SCAN+rVV10 single point (20 atoms, 64 k-points): 32 s on 16 vCPUs (Intel Xeon).", "Together these used 15 vCPU-minutes."]}}